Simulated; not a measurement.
{"formula": "KSbP2Se6", "space_group": "P2_1", "property": "band gap", "method": {"name": "HSE06, without phonons or spin–orbit coupling, but for the values that name the coupling", "program": "dft", "known_error": "In our tests on 150 semiconductors to which it gave 1 to 4 eV, HSE06 missed the measured gap by 0.3 eV on average, and was up to about 1 eV too narrow in ionic ones."}, "notes": ["HSE06's band edges were sought on its k-mesh, at points where the ground state's bands lie at or near their edges, and where its own levels pointed to a narrower gap. So a place that symmetry doesn't fix is usually taken from those bands, and is only rough.", "The change that spin–orbit coupling makes to the gap is from HSE06 made self-consistent with it.", "In our tests on 16 gaps under 4 eV, HSE06 with the coupling was 0.2 eV narrower than measured on average, and it can be 1 eV narrower in an ionic crystal.", "Coordinates of k are in the reciprocal axes of the conventional cell."], "structure": {"cell": {"a": 6.887, "b": 7.966, "c": 10.01, "beta": 91.14}, "sites": [["K", "2a", 0.1908, 0, 0.0034], ["Sb", "2a", 0.3165, 0.7153, 0.4862], ["P", "2a", 0.1917, 0.2957, 0.323], ["P", "2a", 0.2985, 0.5069, 0.1932], ["Se", "2a", 0.0795, 0.7034, 0.7617], ["Se", "2a", 0.0854, 0.7039, 0.2268], ["Se", "2a", 0.1547, 0.4146, 0.5245], ["Se", "2a", 0.3346, 0.4134, -0.0036], ["Se", "2a", 0.417, 0.0978, 0.3225], ["Se", "2a", 0.4352, 0.0854, 0.6929]], "relaxed_in": "r²SCAN+rVV10", "starting_structure": "a measured one from the Crystallography Open Database"}, "values": {"band_gap_eV": 2.58, "gap_type": "indirect", "valence_top_at": "zone-boundary point k = (0.5, 0, 0)", "conduction_bottom_at": "near k = (0.33, 0, 0.38)", "least_direct_gap_eV": 2.62, "least_direct_gap_at": "zone-boundary point k = (0.5, 0, 0)", "band_gap_with_spin_orbit_eV": 2.48, "least_direct_gap_with_spin_orbit_eV": 2.58}, "ground_state": {"method": "r²SCAN+rVV10", "program": "dft", "energy_above_hull_meV_per_atom": 0, "band_gap_eV": 2.08, "band_gap_with_spin_orbit_eV": 1.99, "magnetic_order": "none"}, "notes_on_the_results": {"notes": ["At their nearest, the two edges' k-points lie 0.28 Å⁻¹ apart."]}, "run_times": {"this_property": ["HSE06 single point with band energies (20 atoms, 24 k-points, bands at 6 k-points): 86 s on 32 vCPUs (Intel Xeon).", "HSE06 single point with band energies (20 atoms, 8 k-points, bands at 1 k-point): 38 s on 16 vCPUs (AMD EPYC).", "HSE06+SOC single point with band energies (20 atoms, 8 k-points, bands at 1 k-point): 4.9 min on 32 vCPUs (Intel Xeon).", "Together these used 3.6 vCPU-hours."]}}